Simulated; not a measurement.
{"series": "Guests on O's site in MoO3 (Pnma)", "what_changes": "the guest", "about": "These values are gathered from the members' own records, and the series may have further members that aren't given here. A pair of members is compared in the methods that have both. The methods disagree on it if two put it in opposite orders, each by more than any stated margin, and it's otherwise too close to tell if one is within that margin. Signs are counted likewise. A percentage is null where the mean size is within the margin. Agreement between methods doesn't show that they're right.", "quantities": [{"quantity": "the donor level, at which it stops being positive, in eV below the conduction-band bottom", "methods_and_checks": ["Each member is one guest atom in a supercell at one k-point, corrected for the cell's size, and usually by a larger cell in r²SCAN, which in narrow gaps has four. With VASP its structures were searched for in PBEsol and relaxed in r²SCAN, with rVV10 where that is named. The hybrids HSE06 and DD-RSH-CAM, in our DFT code, start mainly from those and from each other's, and r²SCAN's levels are set against HSE06's band edges, so the three aren't independent. Spin–orbit coupling is left out. Where an element has several sites, members may be on different ones. A value that isn't settled is left out, and the members' own records have further doubts. On 104 measured levels r²SCAN was 14% of the gap off on average, which passed our mark. It missed on 3d metals on a site and in Ge. On 105 measured levels HSE06 was 13% of the gap off on average, which passed our mark. It missed on 3d metals on a site, on interstitials and in Ge. On 98 measured levels DD-RSH-CAM was 16% of the gap off on average, which passed our mark. It missed on 3d metals on a site, on interstitials, in Ge, on single acceptors, on interstitial hydrogen and on 3d metals. The tests of the method as it's run here weren't blind: the calculation, and our rules for which values count, were refined after results on those cases had been seen, though nothing was fitted to them. In earlier blind tests against measurement, all three passed our mark on hydrogen and missed it on single donors, and r²SCAN passed it on 3d metals and missed it on single acceptors. A level in the gap is never negative, so the tally of signs says nothing here."], "members": [{"member": "Se", "note": "It is (+2/0) in r²SCAN+rVV10 and HSE06. It isn't settled in DD-RSH-CAM.", "r²SCAN+rVV10": 1.21, "HSE06": 1.32}, {"member": "Br", "note": "It rests on a trapped carrier's orbital in r²SCAN+rVV10.", "r²SCAN+rVV10": 1.05, "HSE06": 1.09, "DD-RSH-CAM": 1.75}], "agreement": {"margin": 0.05, "all methods": {"on_each_member's_sign": {"agree": 2, "disagree": 0}, "on_each_pair's_order": {"agree": 1, "disagree": 0}}, "HSE06 against r²SCAN+rVV10": {"on_each_member's_sign": {"agree": 2, "disagree": 0}, "on_each_pair's_order": {"agree": 1, "disagree": 0}, "mean_difference": 0.075, "mean_absolute_difference_as_percent_of_the_mean_size": 6.6, "mean_absolute_difference_in_changes_between_members_as_percent_of_their_mean_size": 43.8}}}, {"quantity": "formation energy from the elements at 0 K, with the Fermi level in mid-gap, in eV", "methods_and_checks": ["The guest comes from its element at 0 K, and any atom that it replaces returns to its own, so no compound limits their chemical potentials. The Fermi level is in the middle of HSE06's gap, and each method has its own lowest charge there. The elements have r²SCAN's structures and magnetic orders in each method, but for weak moments and moves worth under 0.05 eV, and any change that r²SCAN found in a larger supercell is added in each. Unless it's noted otherwise, the r²SCAN and rev-vdW-DF2 values are VASP's, shifted by our DFT code's difference from it on single points in r²SCAN. The HSE06 value comes from the same code and supercells as its levels, with no dispersion forces. The rev-vdW-DF2 value comes from single points in VASP on r²SCAN's structures and spins, at each charge within 0.5 eV of the lowest in r²SCAN. HSE06's and rev-vdW-DF2's formation energies haven't been checked against measurements."], "members": [{"member": "Se", "note": "The charge in mid-gap is +4 in r²SCAN+rVV10, +3 in HSE06, +4 in rev-vdW-DF2. The shift of VASP's values is 0.25 eV downwards.", "r²SCAN+rVV10": 2.5, "HSE06": 2.4, "rev-vdW-DF2": 2.37}, {"member": "Br", "r²SCAN+rVV10": 1.92, "HSE06": 2.03, "rev-vdW-DF2": 1.99}], "agreement": {"margin": 0.1, "all methods": {"on_each_member's_sign": {"agree": 2, "disagree": 0}, "on_each_pair's_order": {"agree": 1, "disagree": 0}}, "HSE06 against r²SCAN+rVV10": {"on_each_member's_sign": {"agree": 2, "disagree": 0}, "on_each_pair's_order": {"agree": 1, "disagree": 0}, "mean_difference": 0.005, "mean_absolute_difference_as_percent_of_the_mean_size": 4.8, "mean_absolute_difference_in_changes_between_members_as_percent_of_their_mean_size": 36.2}, "rev-vdW-DF2 against r²SCAN+rVV10": {"on_each_member's_sign": {"agree": 2, "disagree": 0}, "on_each_pair's_order": {"agree": 1, "disagree": 0}, "mean_difference": -0.03, "mean_absolute_difference_as_percent_of_the_mean_size": 4.5, "mean_absolute_difference_in_changes_between_members_as_percent_of_their_mean_size": 34.5}}}, {"quantity": "its charge with the Fermi level in mid-gap", "methods_and_checks": ["Each member is one guest atom in a supercell at one k-point, corrected for the cell's size, and usually by a larger cell in r²SCAN, which in narrow gaps has four. With VASP its structures were searched for in PBEsol and relaxed in r²SCAN, with rVV10 where that is named. The hybrids HSE06 and DD-RSH-CAM, in our DFT code, start mainly from those and from each other's, and r²SCAN's levels are set against HSE06's band edges, so the three aren't independent. Spin–orbit coupling is left out. Where an element has several sites, members may be on different ones. A value that isn't settled is left out, and the members' own records have further doubts. On 104 measured levels r²SCAN was 14% of the gap off on average, which passed our mark. It missed on 3d metals on a site and in Ge. On 105 measured levels HSE06 was 13% of the gap off on average, which passed our mark. It missed on 3d metals on a site, on interstitials and in Ge. On 98 measured levels DD-RSH-CAM was 16% of the gap off on average, which passed our mark. It missed on 3d metals on a site, on interstitials, in Ge, on single acceptors, on interstitial hydrogen and on 3d metals. The tests of the method as it's run here weren't blind: the calculation, and our rules for which values count, were refined after results on those cases had been seen, though nothing was fitted to them. In earlier blind tests against measurement, all three passed our mark on hydrogen and missed it on single donors, and r²SCAN passed it on 3d metals and missed it on single acceptors. In the tallies, a charge of 0 or two equal charges count as too close to tell."], "members": [{"member": "Se", "r²SCAN+rVV10": 4.0, "HSE06": 3.0}, {"member": "Br", "r²SCAN+rVV10": 1.0, "HSE06": 1.0, "DD-RSH-CAM": 1.0}], "agreement": {"all methods": {"on_each_member's_sign": {"agree": 2, "disagree": 0}, "on_each_pair's_order": {"agree": 1, "disagree": 0}}, "HSE06 against r²SCAN+rVV10": {"on_each_member's_sign": {"agree": 2, "disagree": 0}, "on_each_pair's_order": {"agree": 1, "disagree": 0}, "mean_difference": -0.5, "mean_absolute_difference_as_percent_of_the_mean_size": 20.0, "mean_absolute_difference_in_changes_between_members_as_percent_of_their_mean_size": 33.3}}}, {"quantity": "the distance from the guest to its nearest atom at that charge, in Å", "methods_and_checks": ["It is VASP's, in the first supercell, after a search in PBEsol, and wasn't checked against measurement. Each functional relaxes from the last one's structure, and stops once it's predicted to gain under 8 meV more (16 in r²SCAN, after its first step), so distances may be a few hundredths of an Å off its own minimum, or still the last one's."], "members": [{"member": "Se"}, {"member": "Br", "r²SCAN+rVV10": 2.3}]}]}